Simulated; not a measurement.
{"material": "amorphous Hf₀.₆P₀.₄O₂.₂ on GaN", "family": "amorphous insulators on GaN and silicon carbide", "design": {"channel": "GaN", "host": "Hf", "guest": "P", "share": 0.4, "nitrogen": 0}, "what": "one periodic stack of amorphous Hf₀.₆P₀.₄O₂.₂ and GaN(0001), with two interfaces", "formula": "Ga120Hf21H18N120O86P14", "method": "Quenched from the melt with the learned potential PET-MAD, and partly relaxed in r²SCAN with the channel's inner planes held. The barriers use this stack's line-up, HSE06 edges for the channel, and dielectric-dependent PBE0 edges for the vibrating glass. The channel is two mirrored halves, whose backs are capped with hydrogen and face each other across a gap.", "check_against_measurements": {"summary": "Barriers for holes were compared with 18 photoemission values from three groups, mostly of simple oxides on GaN. A change of insulator within one group's values was 0.63 eV off, against 1.03 eV for predicting no change, but among the metal oxides alone it was hardly better than predicting no change. Barriers for electrons failed the same check (1.6 eV off, no better than no change), and oxynitrides, the interface's own dipole and the other properties are unchecked.", "properties": {"barrier for holes": {"bar": "missed, with an error in a change of 0.63 eV, where 0.5 was allowed and predicting no change gives 1.03", "least_change_taken_as_resolved": "0.65 eV"}}, "failed": {"barrier for electrons": "an error in a change of 1.63 eV, against a bar of 0.50 and 1.60 for predicting no change"}}, "known_limit": "Against 12 measured cases on GaN and SiC, ten of this method's conduction edges were within about 0.8 eV, as often high as low. MgO's was about 3 eV too low, and that of an oxide of Al and Ti 1.5 eV too high. So a change in the barrier for electrons between insulators was no better than predicting none.", "caveats": ["By our own rule, a cell is partly crystallised if its cations' strongest Bragg peak is over half a perfect crystal's. Glassy ones have 0.15 to 0.4 of it, and some lie between.", "The hybrid's gaps of these glasses can miss those of real films by about 2 eV either way. Silica's is 9.9 eV against a measured 8.9 (Afanas'ev and Stesmans, 2000), and MgO's barriers on GaN are 2.3 eV for holes and 0.1 for electrons, against a measured 1.2 and 2.8 (Supardan and colleagues, 2019)."], "against_photoemission": "This very pair wasn't compared. In the check's HfO₂ on GaN, the barrier for holes is 0.31 eV above the median of 2 series of measurements (whose values span 1.3 eV). This design may miss by another amount.", "quench_ps": 13.8, "partly_crystallised": false, "strongest_bragg_peak_of_the_cations": 0.244, "barriers_ev": {"electrons": 2.784, "holes": 1.636}, "r2scan_gap_at_one_k_point_ev": 2.298, "largest_force_left_ev_angstrom": 0.099, "structure_from_learned_potential": {"lattice_angstrom": [[9.567, 5.524, 0.0], [-9.567, 5.524, 0.0], [0.0, 0.0, 46.04]], "sites_fractional": [["Ga", 0.9926, 0.4928, 0.6061], ["Ga", 0.1598, 0.8305, 0.6068], ["Ga", 0.9912, 0.9953, 0.6084], ["Ga", 0.1621, 0.3283, 0.6088], ["Ga", 0.319, 0.6564, 0.6126], ["Ga", 0.3278, 0.1603, 0.6101], ["Ga", 0.4941, 0.5053, 0.6097], ["Ga", 0.6602, 0.8256, 0.609], ["Ga", 0.49, 0.9928, 0.6086], ["Ga", 0.6568, 0.3296, 0.6099], ["Ga", 0.8276, 0.6608, 0.6107], ["Ga", 0.8265, 0.1608, 0.6064], ["N", 0.1604, 0.6631, 0.5951], ["N", 0.3282, 0.9976, 0.5937], ["N", 0.1616, 0.161, 0.5962], ["N", 0.3236, 0.4973, 0.5953], ["N", 0.4896, 0.8232, 0.5975], ["N", 0.4903, 0.3337, 0.5967], ["N", 0.6656, 0.6642, 0.5949], ["N", 0.825, 0.9932, 0.5936], ["N", 0.6578, 0.1622, 0.596], ["N", 0.8248, 0.4927, 0.5954], ["N", 0.992, 0.829, 0.5956], ["N", 0.9955, 0.3257, 0.5943], ["Ga", 0.1673, 0.6666, 0.5528], ["Ga", 0.333, 0.0003, 0.5522], ["Ga", 0.1664, 0.1659, 0.5533], ["Ga", 0.3323, 0.5004, 0.5533], ["Ga", 0.4983, 0.8312, 0.5539], ["Ga", 0.4983, 0.3337, 0.5537], ["Ga", 0.6671, 0.6666, 0.553], ["Ga", 0.8323, 0.9987, 0.5522], ["Ga", 0.6652, 0.1663, 0.553], ["Ga", 0.8316, 0.4993, 0.553], ["Ga", 0.9983, 0.8325, 0.553], ["Ga", 0.0002, 0.3321, 0.5523], ["N", 0.0, 0.5, 0.5391], ["N", 0.1667, 0.8333, 0.5391], ["N", 0.0, 0.0, 0.5391], ["N", 0.1667, 0.3333, 0.5391], ["N", 0.3333, 0.6667, 0.5391], ["N", 0.3333, 0.1667, 0.5391], ["N", 0.5, 0.5, 0.5391], ["N", 0.6667, 0.8333, 0.5391], ["N", 0.5, 0.0, 0.5391], ["N", 0.6667, 0.3333, 0.5391], ["N", 0.8333, 0.6667, 0.5391], ["N", 0.8333, 0.1667, 0.5391], ["Ga", 0.0, 0.5, 0.4966], ["Ga", 0.1667, 0.8333, 0.4966], ["Ga", 0.0, 0.0, 0.4966], ["Ga", 0.1667, 0.3333, 0.4966], ["Ga", 0.3333, 0.6667, 0.4966], ["Ga", 0.3333, 0.1667, 0.4966], ["Ga", 0.5, 0.5, 0.4966], ["Ga", 0.6667, 0.8333, 0.4966], ["Ga", 0.5, 0.0, 0.4966], ["Ga", 0.6667, 0.3333, 0.4966], ["Ga", 0.8333, 0.6667, 0.4966], ["Ga", 0.8333, 0.1667, 0.4966], ["N", 0.1667, 0.6667, 0.4827], ["N", 0.3333, 1.0, 0.4827], ["N", 0.1667, 0.1667, 0.4827], ["N", 0.3333, 0.5, 0.4827], ["N", 0.5, 0.8333, 0.4827], ["N", 0.5, 0.3333, 0.4827], ["N", 0.6667, 0.6667, 0.4827], ["N", 0.8333, 1.0, 0.4827], ["N", 0.6667, 0.1667, 0.4827], ["N", 0.8333, 0.5, 0.4827], ["N", 0.0, 0.8333, 0.4827], ["N", 1.0, 0.3333, 0.4827], ["Ga", 0.1667, 0.6667, 0.4402], ["Ga", 0.3333, 1.0, 0.4402], ["Ga", 0.1667, 0.1667, 0.4402], ["Ga", 0.3333, 0.5, 0.4402], ["Ga", 0.5, 0.8333, 0.4402], ["Ga", 0.5, 0.3333, 0.4402], ["Ga", 0.6667, 0.6667, 0.4402], ["Ga", 0.8333, 1.0, 0.4402], ["Ga", 0.6667, 0.1667, 0.4402], ["Ga", 0.8333, 0.5, 0.4402], ["Ga", 0.0, 0.8333, 0.4402], ["Ga", 1.0, 0.3333, 0.4402], ["N", 0.0, 0.5, 0.4263], ["N", 0.1667, 0.8333, 0.4263], ["N", 0.0, 0.0, 0.4263], ["N", 0.1667, 0.3333, 0.4263], ["N", 0.3333, 0.6667, 0.4263], ["N", 0.3333, 0.1667, 0.4263], ["N", 0.5, 0.5, 0.4263], ["N", 0.6667, 0.8333, 0.4263], ["N", 0.5, 0.0, 0.4263], ["N", 0.6667, 0.3333, 0.4263], ["N", 0.8333, 0.6667, 0.4263], ["N", 0.8333, 0.1667, 0.4263], ["Ga", 0.0, 0.5, 0.3838], ["Ga", 0.1667, 0.8333, 0.3838], ["Ga", 0.0, 0.0, 0.3838], ["Ga", 0.1667, 0.3333, 0.3838], ["Ga", 0.3333, 0.6667, 0.3838], ["Ga", 0.3333, 0.1667, 0.3838], ["Ga", 0.5, 0.5, 0.3838], ["Ga", 0.6667, 0.8333, 0.3838], ["Ga", 0.5, 0.0, 0.3838], ["Ga", 0.6667, 0.3333, 0.3838], ["Ga", 0.8333, 0.6667, 0.3838], ["Ga", 0.8333, 0.1667, 0.3838], ["N", 0.1667, 0.6667, 0.3699], ["N", 0.3333, 1.0, 0.3699], ["N", 0.1667, 0.1667, 0.3699], ["N", 0.3333, 0.5, 0.3699], ["N", 0.5, 0.8333, 0.3699], ["N", 0.5, 0.3333, 0.3699], ["N", 0.6667, 0.6667, 0.3699], ["N", 0.8333, 1.0, 0.3699], ["N", 0.6667, 0.1667, 0.3699], ["N", 0.8333, 0.5, 0.3699], ["N", 0.0, 0.8333, 0.3699], ["N", 1.0, 0.3333, 0.3699], ["H", 0.3333, 1.0, 0.3477], ["H", 0.1667, 0.1667, 0.3477], ["H", 0.3333, 0.5, 0.3477], ["H", 0.5, 0.8333, 0.3477], ["H", 0.6667, 0.6667, 0.3477], ["H", 0.6667, 0.1667, 0.3477], ["H", 0.8333, 0.5, 0.3477], ["H", 0.0, 0.8333, 0.3477], ["H", 1.0, 0.3333, 0.3477], ["Ga", 0.9986, 0.497, 0.001], ["Ga", 0.1593, 0.8249, 0.9982], ["Ga", 0.0011, 0.0032, 1.0], ["Ga", 0.1654, 0.3336, 0.0017], ["Ga", 0.3315, 0.6719, 0.0003], ["Ga", 0.3326, 0.1654, 0.0014], ["Ga", 0.4997, 0.5004, 0.9982], ["Ga", 0.6651, 0.8336, 0.0006], ["Ga", 0.5001, 0.9969, 0.0], ["Ga", 0.6642, 0.3301, 0.0016], ["Ga", 0.8296, 0.6657, 0.9986], ["Ga", 0.8309, 0.1671, 0.0006], ["N", 0.1617, 0.6641, 0.0151], ["N", 0.3297, 0.9942, 0.0123], ["N", 0.1669, 0.1656, 0.0147], ["N", 0.3344, 0.5035, 0.0127], ["N", 0.5024, 0.8351, 0.0149], ["N", 0.4987, 0.3334, 0.0139], ["N", 0.6657, 0.6661, 0.0136], ["N", 0.8338, 0.0021, 0.0138], ["N", 0.664, 0.1643, 0.0151], ["N", 0.8297, 0.5002, 0.0134], ["N", 0.9961, 0.8327, 0.0128], ["N", 0.9963, 0.3307, 0.0148], ["Ga", 0.1662, 0.6667, 0.0566], ["Ga", 0.3327, 0.9984, 0.0557], ["Ga", 0.1664, 0.1661, 0.0567], ["Ga", 0.3343, 0.5012, 0.0558], ["Ga", 0.5007, 0.8338, 0.0567], ["Ga", 0.5, 0.3339, 0.0563], ["Ga", 0.6668, 0.6664, 0.0559], ["Ga", 0.8335, 0.0004, 0.0562], ["Ga", 0.6664, 0.166, 0.0569], ["Ga", 0.8332, 0.5007, 0.0561], ["Ga", 0.9996, 0.833, 0.0556], ["Ga", 0.9992, 0.333, 0.0568], ["N", 0.0, 0.5, 0.0703], ["N", 0.1667, 0.8333, 0.0703], ["N", 0.0, 0.0, 0.0703], ["N", 0.1667, 0.3333, 0.0703], ["N", 0.3333, 0.6667, 0.0703], ["N", 0.3333, 0.1667, 0.0703], ["N", 0.5, 0.5, 0.0703], ["N", 0.6667, 0.8333, 0.0703], ["N", 0.5, 0.0, 0.0703], ["N", 0.6667, 0.3333, 0.0703], ["N", 0.8333, 0.6667, 0.0703], ["N", 0.8333, 0.1667, 0.0703], ["Ga", 0.0, 0.5, 0.1128], ["Ga", 0.1667, 0.8333, 0.1128], ["Ga", 0.0, 0.0, 0.1128], ["Ga", 0.1667, 0.3333, 0.1128], ["Ga", 0.3333, 0.6667, 0.1128], ["Ga", 0.3333, 0.1667, 0.1128], ["Ga", 0.5, 0.5, 0.1128], ["Ga", 0.6667, 0.8333, 0.1128], ["Ga", 0.5, 0.0, 0.1128], ["Ga", 0.6667, 0.3333, 0.1128], ["Ga", 0.8333, 0.6667, 0.1128], ["Ga", 0.8333, 0.1667, 0.1128], ["N", 0.1667, 0.6667, 0.1267], ["N", 0.3333, 1.0, 0.1267], ["N", 0.1667, 0.1667, 0.1267], ["N", 0.3333, 0.5, 0.1267], ["N", 0.5, 0.8333, 0.1267], ["N", 0.5, 0.3333, 0.1267], ["N", 0.6667, 0.6667, 0.1267], ["N", 0.8333, 1.0, 0.1267], ["N", 0.6667, 0.1667, 0.1267], ["N", 0.8333, 0.5, 0.1267], ["N", 0.0, 0.8333, 0.1267], ["N", 1.0, 0.3333, 0.1267], ["Ga", 0.1667, 0.6667, 0.1692], ["Ga", 0.3333, 1.0, 0.1692], ["Ga", 0.1667, 0.1667, 0.1692], ["Ga", 0.3333, 0.5, 0.1692], ["Ga", 0.5, 0.8333, 0.1692], ["Ga", 0.5, 0.3333, 0.1692], ["Ga", 0.6667, 0.6667, 0.1692], ["Ga", 0.8333, 1.0, 0.1692], ["Ga", 0.6667, 0.1667, 0.1692], ["Ga", 0.8333, 0.5, 0.1692], ["Ga", 0.0, 0.8333, 0.1692], ["Ga", 1.0, 0.3333, 0.1692], ["N", 0.0, 0.5, 0.1831], ["N", 0.1667, 0.8333, 0.1831], ["N", 0.0, 0.0, 0.1831], ["N", 0.1667, 0.3333, 0.1831], ["N", 0.3333, 0.6667, 0.1831], ["N", 0.3333, 0.1667, 0.1831], ["N", 0.5, 0.5, 0.1831], ["N", 0.6667, 0.8333, 0.1831], ["N", 0.5, 0.0, 0.1831], ["N", 0.6667, 0.3333, 0.1831], ["N", 0.8333, 0.6667, 0.1831], ["N", 0.8333, 0.1667, 0.1831], ["Ga", 0.0, 0.5, 0.2256], ["Ga", 0.1667, 0.8333, 0.2256], ["Ga", 0.0, 0.0, 0.2256], ["Ga", 0.1667, 0.3333, 0.2256], ["Ga", 0.3333, 0.6667, 0.2256], ["Ga", 0.3333, 0.1667, 0.2256], ["Ga", 0.5, 0.5, 0.2256], ["Ga", 0.6667, 0.8333, 0.2256], ["Ga", 0.5, 0.0, 0.2256], ["Ga", 0.6667, 0.3333, 0.2256], ["Ga", 0.8333, 0.6667, 0.2256], ["Ga", 0.8333, 0.1667, 0.2256], ["N", 0.1667, 0.6667, 0.2395], ["N", 0.3333, 1.0, 0.2395], ["N", 0.1667, 0.1667, 0.2395], ["N", 0.3333, 0.5, 0.2395], ["N", 0.5, 0.8333, 0.2395], ["N", 0.5, 0.3333, 0.2395], ["N", 0.6667, 0.6667, 0.2395], ["N", 0.8333, 1.0, 0.2395], ["N", 0.6667, 0.1667, 0.2395], ["N", 0.8333, 0.5, 0.2395], ["N", 0.0, 0.8333, 0.2395], ["N", 1.0, 0.3333, 0.2395], ["H", 0.3333, 1.0, 0.2617], ["H", 0.1667, 0.1667, 0.2617], ["H", 0.3333, 0.5, 0.2617], ["H", 0.5, 0.8333, 0.2617], ["H", 0.6667, 0.6667, 0.2617], ["H", 0.6667, 0.1667, 0.2617], ["H", 0.8333, 0.5, 0.2617], ["H", 0.0, 0.8333, 0.2617], ["H", 1.0, 0.3333, 0.2617], ["Hf", 0.6408, 0.512, 0.9265], ["P", 0.3593, 0.1479, 0.8429], ["O", 0.6469, 0.0803, 0.7373], ["O", 0.6485, 0.5835, 0.7022], ["Hf", 0.8223, 0.8533, 0.9373], ["P", 0.2037, 0.1943, 0.7637], ["O", 0.4157, 0.8351, 0.8603], ["O", 0.1444, 0.2951, 0.7609], ["O", 0.3315, 0.0276, 0.9201], ["P", 0.6323, 0.2883, 0.6799], ["O", 0.1129, 0.6037, 0.8051], ["P", 0.6706, 0.1726, 0.948], ["O", 0.5215, 0.5491, 0.7589], ["O", 0.141, 0.3097, 0.9633], ["O", 0.958, 0.0055, 0.6483], ["O", 0.7948, 0.5273, 0.7374], ["O", 0.2977, 0.4871, 0.8076], ["O", 0.3396, 0.745, 0.9651], ["P", 0.4741, 0.7673, 0.8809], ["O", 0.6694, 0.3022, 0.9611], ["Hf", 0.1264, 0.4521, 0.7788], ["O", 0.6314, 0.822, 0.8732], ["O", 0.1349, 0.8601, 0.8064], ["O", 0.4609, 0.8098, 0.9113], ["O", 0.958, 0.3433, 0.8075], ["O", 0.6141, 0.1416, 0.6839], ["O", 0.9381, 0.0813, 0.828], ["O", 0.82, 0.1333, 0.6462], ["O", 0.684, 0.0347, 0.8397], ["Hf", 0.8239, 0.0066, 0.8661], ["O", 0.8233, 0.6409, 0.6495], ["O", 0.1667, 0.3497, 0.86], ["O", 0.4292, 0.9562, 0.6473], ["O", 0.0662, 0.3503, 0.9082], ["Hf", 0.4959, 0.9675, 0.7068], ["O", 0.2908, 0.6294, 0.7625], ["O", 0.206, 0.0598, 0.8513], ["O", 0.3344, 0.1762, 0.9616], ["O", 0.4045, 0.8204, 0.8015], ["P", 0.1037, 0.5435, 0.6678], ["O", 0.5974, 0.469, 0.8792], ["O", 0.3557, 0.2707, 0.7538], ["Hf", 0.5586, 0.4115, 0.7381], ["O", 0.5564, 0.6168, 0.8282], ["O", 0.6784, 0.8389, 0.9609], ["P", 0.3464, 0.1669, 0.9289], ["O", 0.4005, 0.6083, 0.8766], ["O", 0.6704, 0.1798, 0.9148], ["O", 0.3407, 0.4467, 0.6943], ["O", 0.8553, 0.0643, 0.772], ["O", 0.2495, 0.6272, 0.653], ["Hf", 0.8243, 0.1474, 0.8075], ["Hf", 0.4641, 0.6498, 0.785], ["O", 0.8508, 0.6189, 0.8454], ["O", 0.7329, 0.701, 0.9058], ["Hf", 0.3665, 0.4611, 0.845], ["O", 0.9907, 0.0087, 0.9591], ["O", 0.8277, 0.0138, 0.6914], ["O", 0.9697, 0.4454, 0.7526], ["O", 0.9056, 0.2189, 0.8691], ["P", 0.9113, 0.5445, 0.7589], ["O", 0.4992, 0.7967, 0.6991], ["O", 0.8012, 0.1675, 0.9592], ["Hf", 0.3063, 0.8344, 0.9329], ["O", 0.9725, 0.8278, 0.6973], ["O", 0.397, 0.2996, 0.8379], ["P", 0.5631, 0.1088, 0.7602], ["O", 0.0321, 0.478, 0.8647], ["O", 0.9925, 0.4591, 0.645], ["O", 0.1216, 0.2071, 0.6958], ["O", 0.5262, 0.2991, 0.7003], ["O", 0.1481, 0.6942, 0.9105], ["O", 0.8878, 0.0186, 0.9085], ["P", 0.8021, 0.9049, 0.7697], ["Hf", 0.4875, 0.9768, 0.8281], ["O", 0.4639, 0.1436, 0.8653], ["P", 0.3027, 0.9685, 0.6592], ["Hf", 0.651, 0.3109, 0.8833], ["Hf", 0.8576, 0.6236, 0.6896], ["O", 0.3928, 0.0865, 0.816], ["O", 0.6929, 0.8671, 0.6492], ["Hf", 0.0425, 0.9632, 0.8203], ["O", 0.7477, 0.3318, 0.8471], ["O", 0.4116, 0.987, 0.7525], ["Hf", 0.0638, 0.1905, 0.9315], ["O", 0.7948, 0.4721, 0.9125], ["O", 0.3139, 0.9576, 0.6922], ["O", 0.311, 0.1065, 0.6496], ["O", 0.8305, 0.6705, 0.9553], ["O", 0.8842, 0.8678, 0.8546], ["O", 0.2279, 0.1839, 0.9148], ["O", 0.7788, 0.4043, 0.6866], ["P", 0.1949, 0.3471, 0.6814], ["O", 0.4979, 0.5924, 0.644], ["O", 0.8224, 0.8762, 0.7385], ["P", 0.0442, 0.3539, 0.8753], ["Hf", 0.7132, 0.6645, 0.8592], ["O", 0.598, 0.3009, 0.6479], ["Hf", 0.9203, 0.4995, 0.8298], ["P", 0.824, 0.0067, 0.6586], ["O", 0.2021, 0.3349, 0.6484], ["Hf", 0.5146, 0.6325, 0.6847], ["O", 0.1199, 0.0653, 0.7442], ["O", 0.1761, 0.1374, 0.7949], ["O", 0.1666, 0.8469, 0.6471], ["O", 0.5363, 0.0381, 0.959], ["O", 0.8848, 0.8641, 0.7902], ["O", 0.0559, 0.6214, 0.6871], ["Hf", 0.9819, 0.6155, 0.9351], ["O", 0.9922, 0.4931, 0.9618], ["O", 0.8448, 0.5142, 0.7891], ["O", 0.0381, 0.6934, 0.7552], ["O", 0.648, 0.8313, 0.7787], ["Hf", 0.9856, 0.9951, 0.7111], ["O", 0.1106, 0.4276, 0.6877], ["O", 0.5857, 0.2563, 0.7581], ["O", 0.1266, 0.8005, 0.9585], ["Hf", 0.2147, 0.7765, 0.7819], ["O", 0.4882, 0.2892, 0.9181], ["O", 0.5294, 0.5055, 0.9592], ["O", 0.6175, 0.0962, 0.7908]]}, "structure_after_r2scan": {"lattice_angstrom": [[9.567, 5.524, 0.0], [-9.567, 5.524, 0.0], [0.0, 0.0, 46.04]], "sites_fractional": [["Ga", 0.9963, 0.4952, 0.6066], ["Ga", 0.1639, 0.8327, 0.6076], ["Ga", 0.9947, 0.9971, 0.6083], ["Ga", 0.1665, 0.3308, 0.609], ["Ga", 0.3236, 0.659, 0.6126], ["Ga", 0.3313, 0.162, 0.6102], ["Ga", 0.4974, 0.5075, 0.61], ["Ga", 0.6628, 0.8252, 0.61], ["Ga", 0.494, 0.9944, 0.6084], ["Ga", 0.6599, 0.3319, 0.61], ["Ga", 0.8321, 0.6629, 0.6108], ["Ga", 0.8296, 0.1622, 0.6068], ["N", 0.1637, 0.6653, 0.5953], ["N", 0.3316, 0.9991, 0.5938], ["N", 0.1651, 0.1631, 0.5963], ["N", 0.3273, 0.4995, 0.5953], ["N", 0.4941, 0.8251, 0.5975], ["N", 0.4932, 0.3351, 0.5968], ["N", 0.6697, 0.6657, 0.595], ["N", 0.8272, 0.9939, 0.594], ["N", 0.6614, 0.1646, 0.5962], ["N", 0.8283, 0.4945, 0.5956], ["N", 0.9966, 0.8314, 0.5957], ["N", 0.9989, 0.3276, 0.5948], ["Ga", 0.1676, 0.667, 0.553], ["Ga", 0.3331, 0.0003, 0.5523], ["Ga", 0.1669, 0.1663, 0.5534], ["Ga", 0.3328, 0.5007, 0.5533], ["Ga", 0.499, 0.8312, 0.5539], ["Ga", 0.4985, 0.334, 0.5538], ["Ga", 0.6677, 0.667, 0.5532], ["Ga", 0.8323, 0.9985, 0.5525], ["Ga", 0.6656, 0.1667, 0.5532], ["Ga", 0.8321, 0.4997, 0.5531], ["Ga", 0.999, 0.8327, 0.5532], ["Ga", 0.0006, 0.3323, 0.5525], ["N", 0.0, 0.5, 0.5391], ["N", 0.1667, 0.8333, 0.5391], ["N", 0.0, 0.0, 0.5391], ["N", 0.1667, 0.3333, 0.5391], ["N", 0.3333, 0.6667, 0.5391], ["N", 0.3333, 0.1667, 0.5391], ["N", 0.5, 0.5, 0.5391], ["N", 0.6667, 0.8333, 0.5391], ["N", 0.5, 0.0, 0.5391], ["N", 0.6667, 0.3333, 0.5391], ["N", 0.8333, 0.6667, 0.5391], ["N", 0.8333, 0.1667, 0.5391], ["Ga", 0.0, 0.5, 0.4966], ["Ga", 0.1667, 0.8333, 0.4966], ["Ga", 0.0, 0.0, 0.4966], ["Ga", 0.1667, 0.3333, 0.4966], ["Ga", 0.3333, 0.6667, 0.4966], ["Ga", 0.3333, 0.1667, 0.4966], ["Ga", 0.5, 0.5, 0.4966], ["Ga", 0.6667, 0.8333, 0.4966], ["Ga", 0.5, 0.0, 0.4966], ["Ga", 0.6667, 0.3333, 0.4966], ["Ga", 0.8333, 0.6667, 0.4966], ["Ga", 0.8333, 0.1667, 0.4966], ["N", 0.1667, 0.6667, 0.4827], ["N", 0.3333, 1.0, 0.4827], ["N", 0.1667, 0.1667, 0.4827], ["N", 0.3333, 0.5, 0.4827], ["N", 0.5, 0.8333, 0.4827], ["N", 0.5, 0.3333, 0.4827], ["N", 0.6667, 0.6667, 0.4827], ["N", 0.8333, 1.0, 0.4827], ["N", 0.6667, 0.1667, 0.4827], ["N", 0.8333, 0.5, 0.4827], ["N", 0.0, 0.8333, 0.4827], ["N", 1.0, 0.3333, 0.4827], ["Ga", 0.1667, 0.6667, 0.4402], ["Ga", 0.3333, 1.0, 0.4402], ["Ga", 0.1667, 0.1667, 0.4402], ["Ga", 0.3333, 0.5, 0.4402], ["Ga", 0.5, 0.8333, 0.4402], ["Ga", 0.5, 0.3333, 0.4402], ["Ga", 0.6667, 0.6667, 0.4402], ["Ga", 0.8333, 1.0, 0.4402], ["Ga", 0.6667, 0.1667, 0.4402], ["Ga", 0.8333, 0.5, 0.4402], ["Ga", 0.0, 0.8333, 0.4402], ["Ga", 1.0, 0.3333, 0.4402], ["N", 0.0, 0.5, 0.4263], ["N", 0.1667, 0.8333, 0.4263], ["N", 0.0, 0.0, 0.4263], ["N", 0.1667, 0.3333, 0.4263], ["N", 0.3333, 0.6667, 0.4263], ["N", 0.3333, 0.1667, 0.4263], ["N", 0.5, 0.5, 0.4263], ["N", 0.6667, 0.8333, 0.4263], ["N", 0.5, 0.0, 0.4263], ["N", 0.6667, 0.3333, 0.4263], ["N", 0.8333, 0.6667, 0.4263], ["N", 0.8333, 0.1667, 0.4263], ["Ga", 0.0, 0.5, 0.3838], ["Ga", 0.1667, 0.8333, 0.3838], ["Ga", 0.0, 0.0, 0.3838], ["Ga", 0.1667, 0.3333, 0.3838], ["Ga", 0.3333, 0.6667, 0.3838], ["Ga", 0.3333, 0.1667, 0.3838], ["Ga", 0.5, 0.5, 0.3838], ["Ga", 0.6667, 0.8333, 0.3838], ["Ga", 0.5, 0.0, 0.3838], ["Ga", 0.6667, 0.3333, 0.3838], ["Ga", 0.8333, 0.6667, 0.3838], ["Ga", 0.8333, 0.1667, 0.3838], ["N", 0.1667, 0.6667, 0.3699], ["N", 0.3333, 1.0, 0.3699], ["N", 0.1667, 0.1667, 0.3699], ["N", 0.3333, 0.5, 0.3699], ["N", 0.5, 0.8333, 0.3699], ["N", 0.5, 0.3333, 0.3699], ["N", 0.6667, 0.6667, 0.3699], ["N", 0.8333, 1.0, 0.3699], ["N", 0.6667, 0.1667, 0.3699], ["N", 0.8333, 0.5, 0.3699], ["N", 0.0, 0.8333, 0.3699], ["N", 1.0, 0.3333, 0.3699], ["H", 0.3333, 1.0, 0.3477], ["H", 0.1667, 0.1667, 0.3477], ["H", 0.3333, 0.5, 0.3477], ["H", 0.5, 0.8333, 0.3477], ["H", 0.6667, 0.6667, 0.3477], ["H", 0.6667, 0.1667, 0.3477], ["H", 0.8333, 0.5, 0.3477], ["H", 0.0, 0.8333, 0.3477], ["H", 1.0, 0.3333, 0.3477], ["Ga", 0.0036, 0.5006, 0.0011], ["Ga", 0.1651, 0.8295, 0.9984], ["Ga", 0.0065, 0.0066, 0.0002], ["Ga", 0.1703, 0.337, 0.002], ["Ga", 0.3364, 0.6751, 0.0], ["Ga", 0.3376, 0.1689, 0.0011], ["Ga", 0.5052, 0.5035, 0.998], ["Ga", 0.6702, 0.8366, 0.0005], ["Ga", 0.5057, 0.0009, 0.9999], ["Ga", 0.6687, 0.3331, 0.0015], ["Ga", 0.8346, 0.6692, 0.9987], ["Ga", 0.8356, 0.1699, 0.0009], ["N", 0.167, 0.6679, 0.015], ["N", 0.3353, 0.9983, 0.0123], ["N", 0.1723, 0.1688, 0.0148], ["N", 0.3397, 0.507, 0.0127], ["N", 0.5073, 0.8386, 0.0147], ["N", 0.5034, 0.3363, 0.0139], ["N", 0.6705, 0.6693, 0.0136], ["N", 0.8386, 0.0051, 0.0139], ["N", 0.6688, 0.1675, 0.0151], ["N", 0.8343, 0.5032, 0.0133], ["N", 0.0011, 0.8357, 0.013], ["N", 0.0007, 0.3339, 0.0148], ["Ga", 0.1668, 0.6672, 0.0565], ["Ga", 0.3333, 0.9989, 0.0556], ["Ga", 0.167, 0.1664, 0.0567], ["Ga", 0.3351, 0.5019, 0.0557], ["Ga", 0.5012, 0.8342, 0.0565], ["Ga", 0.5005, 0.3343, 0.0563], ["Ga", 0.6673, 0.6668, 0.0559], ["Ga", 0.834, 0.0007, 0.0562], ["Ga", 0.6667, 0.1663, 0.0569], ["Ga", 0.8336, 0.5011, 0.0561], ["Ga", 1.0, 0.8333, 0.0557], ["Ga", 0.9996, 0.3333, 0.0568], ["N", 0.0, 0.5, 0.0703], ["N", 0.1667, 0.8333, 0.0703], ["N", 0.0, 0.0, 0.0703], ["N", 0.1667, 0.3333, 0.0703], ["N", 0.3333, 0.6667, 0.0703], ["N", 0.3333, 0.1667, 0.0703], ["N", 0.5, 0.5, 0.0703], ["N", 0.6667, 0.8333, 0.0703], ["N", 0.5, 0.0, 0.0703], ["N", 0.6667, 0.3333, 0.0703], ["N", 0.8333, 0.6667, 0.0703], ["N", 0.8333, 0.1667, 0.0703], ["Ga", 0.0, 0.5, 0.1128], ["Ga", 0.1667, 0.8333, 0.1128], ["Ga", 0.0, 0.0, 0.1128], ["Ga", 0.1667, 0.3333, 0.1128], ["Ga", 0.3333, 0.6667, 0.1128], ["Ga", 0.3333, 0.1667, 0.1128], ["Ga", 0.5, 0.5, 0.1128], ["Ga", 0.6667, 0.8333, 0.1128], ["Ga", 0.5, 0.0, 0.1128], ["Ga", 0.6667, 0.3333, 0.1128], ["Ga", 0.8333, 0.6667, 0.1128], ["Ga", 0.8333, 0.1667, 0.1128], ["N", 0.1667, 0.6667, 0.1267], ["N", 0.3333, 1.0, 0.1267], ["N", 0.1667, 0.1667, 0.1267], ["N", 0.3333, 0.5, 0.1267], ["N", 0.5, 0.8333, 0.1267], ["N", 0.5, 0.3333, 0.1267], ["N", 0.6667, 0.6667, 0.1267], ["N", 0.8333, 1.0, 0.1267], ["N", 0.6667, 0.1667, 0.1267], ["N", 0.8333, 0.5, 0.1267], ["N", 0.0, 0.8333, 0.1267], ["N", 1.0, 0.3333, 0.1267], ["Ga", 0.1667, 0.6667, 0.1692], ["Ga", 0.3333, 1.0, 0.1692], ["Ga", 0.1667, 0.1667, 0.1692], ["Ga", 0.3333, 0.5, 0.1692], ["Ga", 0.5, 0.8333, 0.1692], ["Ga", 0.5, 0.3333, 0.1692], ["Ga", 0.6667, 0.6667, 0.1692], ["Ga", 0.8333, 1.0, 0.1692], ["Ga", 0.6667, 0.1667, 0.1692], ["Ga", 0.8333, 0.5, 0.1692], ["Ga", 0.0, 0.8333, 0.1692], ["Ga", 1.0, 0.3333, 0.1692], ["N", 0.0, 0.5, 0.1831], ["N", 0.1667, 0.8333, 0.1831], ["N", 0.0, 0.0, 0.1831], ["N", 0.1667, 0.3333, 0.1831], ["N", 0.3333, 0.6667, 0.1831], ["N", 0.3333, 0.1667, 0.1831], ["N", 0.5, 0.5, 0.1831], ["N", 0.6667, 0.8333, 0.1831], ["N", 0.5, 0.0, 0.1831], ["N", 0.6667, 0.3333, 0.1831], ["N", 0.8333, 0.6667, 0.1831], ["N", 0.8333, 0.1667, 0.1831], ["Ga", 0.0, 0.5, 0.2256], ["Ga", 0.1667, 0.8333, 0.2256], ["Ga", 0.0, 0.0, 0.2256], ["Ga", 0.1667, 0.3333, 0.2256], ["Ga", 0.3333, 0.6667, 0.2256], ["Ga", 0.3333, 0.1667, 0.2256], ["Ga", 0.5, 0.5, 0.2256], ["Ga", 0.6667, 0.8333, 0.2256], ["Ga", 0.5, 0.0, 0.2256], ["Ga", 0.6667, 0.3333, 0.2256], ["Ga", 0.8333, 0.6667, 0.2256], ["Ga", 0.8333, 0.1667, 0.2256], ["N", 0.1667, 0.6667, 0.2395], ["N", 0.3333, 1.0, 0.2395], ["N", 0.1667, 0.1667, 0.2395], ["N", 0.3333, 0.5, 0.2395], ["N", 0.5, 0.8333, 0.2395], ["N", 0.5, 0.3333, 0.2395], ["N", 0.6667, 0.6667, 0.2395], ["N", 0.8333, 1.0, 0.2395], ["N", 0.6667, 0.1667, 0.2395], ["N", 0.8333, 0.5, 0.2395], ["N", 0.0, 0.8333, 0.2395], ["N", 1.0, 0.3333, 0.2395], ["H", 0.3333, 1.0, 0.2617], ["H", 0.1667, 0.1667, 0.2617], ["H", 0.3333, 0.5, 0.2617], ["H", 0.5, 0.8333, 0.2617], ["H", 0.6667, 0.6667, 0.2617], ["H", 0.6667, 0.1667, 0.2617], ["H", 0.8333, 0.5, 0.2617], ["H", 0.0, 0.8333, 0.2617], ["H", 1.0, 0.3333, 0.2617], ["Hf", 0.6537, 0.5214, 0.9263], ["P", 0.387, 0.1644, 0.8415], ["O", 0.6788, 0.1035, 0.7363], ["O", 0.6672, 0.6009, 0.7022], ["Hf", 0.8372, 0.8638, 0.9375], ["P", 0.2303, 0.2104, 0.7637], ["O", 0.4438, 0.8549, 0.8599], ["O", 0.1724, 0.3125, 0.7614], ["O", 0.3473, 0.0362, 0.9196], ["P", 0.6463, 0.3064, 0.6803], ["O", 0.142, 0.6207, 0.8059], ["P", 0.6806, 0.1785, 0.948], ["O", 0.5465, 0.5678, 0.7595], ["O", 0.153, 0.3155, 0.9636], ["O", 0.9682, 0.0118, 0.6483], ["O", 0.8221, 0.5506, 0.7382], ["O", 0.3249, 0.5051, 0.8078], ["O", 0.349, 0.7479, 0.9646], ["P", 0.4978, 0.7841, 0.8808], ["O", 0.6785, 0.3074, 0.9612], ["Hf", 0.1541, 0.47, 0.7789], ["O", 0.6563, 0.8406, 0.8744], ["O", 0.158, 0.8719, 0.8084], ["O", 0.4777, 0.8218, 0.9112], ["O", 0.9864, 0.3612, 0.8076], ["O", 0.6272, 0.159, 0.6834], ["O", 0.966, 0.0983, 0.8282], ["O", 0.8255, 0.1344, 0.6465], ["O", 0.7126, 0.0525, 0.8394], ["Hf", 0.8491, 0.0228, 0.8662], ["O", 0.8406, 0.6562, 0.6498], ["O", 0.1968, 0.3668, 0.8601], ["O", 0.4438, 0.9649, 0.6475], ["O", 0.0952, 0.3663, 0.9082], ["Hf", 0.518, 0.986, 0.7073], ["O", 0.3173, 0.6481, 0.7631], ["O", 0.2355, 0.0797, 0.8512], ["O", 0.3528, 0.1843, 0.9614], ["O", 0.434, 0.841, 0.8016], ["P", 0.1145, 0.5527, 0.668], ["O", 0.6165, 0.4816, 0.8787], ["O", 0.3832, 0.2877, 0.7544], ["Hf", 0.5851, 0.4319, 0.7387], ["O", 0.5843, 0.6355, 0.8284], ["O", 0.6914, 0.8447, 0.961], ["P", 0.3624, 0.1752, 0.9286], ["O", 0.426, 0.6257, 0.876], ["O", 0.6842, 0.1883, 0.9148], ["O", 0.3569, 0.4648, 0.6936], ["O", 0.8855, 0.0813, 0.7721], ["O", 0.259, 0.636, 0.6529], ["Hf", 0.8545, 0.1651, 0.8074], ["Hf", 0.491, 0.6699, 0.7857], ["O", 0.8789, 0.634, 0.8473], ["O", 0.7536, 0.7124, 0.9058], ["Hf", 0.3957, 0.4774, 0.8448], ["O", 0.0044, 0.0161, 0.9595], ["O", 0.8424, 0.0218, 0.6919], ["O", 0.9964, 0.4662, 0.753], ["O", 0.9354, 0.235, 0.8693], ["P", 0.939, 0.5656, 0.7595], ["O", 0.5184, 0.8131, 0.6997], ["O", 0.8102, 0.173, 0.9596], ["Hf", 0.3207, 0.8419, 0.9326], ["O", 0.9953, 0.8451, 0.6973], ["O", 0.4272, 0.3164, 0.8367], ["P", 0.5963, 0.1314, 0.7595], ["O", 0.0613, 0.4941, 0.8649], ["O", 0.0012, 0.4688, 0.6456], ["O", 0.1397, 0.222, 0.6959], ["O", 0.5407, 0.3161, 0.7009], ["O", 0.1616, 0.7034, 0.9105], ["O", 0.9053, 0.0302, 0.909], ["P", 0.8304, 0.9215, 0.7703], ["Hf", 0.5178, 0.9982, 0.8281], ["O", 0.492, 0.1568, 0.8635], ["P", 0.3173, 0.9762, 0.6597], ["Hf", 0.6741, 0.3259, 0.883], ["Hf", 0.8763, 0.6402, 0.6898], ["O", 0.4168, 0.1013, 0.8144], ["O", 0.7035, 0.8688, 0.6505], ["Hf", 0.0691, 0.9797, 0.8212], ["O", 0.776, 0.3484, 0.8475], ["O", 0.4443, 0.0099, 0.7517], ["Hf", 0.0797, 0.2001, 0.9313], ["O", 0.8089, 0.4817, 0.9132], ["O", 0.3315, 0.9687, 0.6926], ["O", 0.3248, 0.1137, 0.6499], ["O", 0.843, 0.679, 0.9559], ["O", 0.9095, 0.8835, 0.8551], ["O", 0.2425, 0.1916, 0.9151], ["O", 0.7929, 0.4201, 0.6877], ["P", 0.2111, 0.3615, 0.6812], ["O", 0.5077, 0.6035, 0.6436], ["O", 0.8467, 0.8895, 0.739], ["P", 0.074, 0.3703, 0.8754], ["Hf", 0.74, 0.6803, 0.8598], ["O", 0.6137, 0.3242, 0.6485], ["Hf", 0.9488, 0.5172, 0.8305], ["P", 0.8348, 0.0113, 0.6592], ["O", 0.2161, 0.346, 0.6483], ["Hf", 0.5343, 0.6506, 0.6842], ["O", 0.1471, 0.0837, 0.7435], ["O", 0.2007, 0.1503, 0.7946], ["O", 0.1807, 0.8542, 0.6477], ["O", 0.5456, 0.0433, 0.9588], ["O", 0.914, 0.8811, 0.7904], ["O", 0.0696, 0.6316, 0.6877], ["Hf", 0.9964, 0.6268, 0.9354], ["O", 0.0039, 0.5026, 0.9618], ["O", 0.8732, 0.5349, 0.7899], ["O", 0.0665, 0.7144, 0.7561], ["O", 0.6773, 0.8502, 0.78], ["Hf", 0.0069, 0.0106, 0.7114], ["O", 0.1225, 0.4371, 0.6877], ["O", 0.6181, 0.2785, 0.7581], ["O", 0.1407, 0.8112, 0.9585], ["Hf", 0.2405, 0.7933, 0.7833], ["O", 0.5028, 0.2986, 0.9173], ["O", 0.5423, 0.5115, 0.9593], ["O", 0.648, 0.1159, 0.7902]]}, "definitions": "The barrier for holes is the channel's valence edge less the insulator's, and that for electrons is the insulator's conduction edge less the channel's. By our own rule, the glass's valence edge passes over one filled level for every 20 anions, which in oxides usually puts it 0.2 to 0.7 eV under the highest, and with nitrogen can put it further. Its conduction edge passes over up to as many empty levels that are spread over fewer than ten atoms.", "run_times": ["r²SCAN and HSE06 on the channel's crystal (4 atoms): 11 s on 16 vCPUs (Intel Xeon).", "melt, quench and vibrations of the glass with PET-MAD, 6 runs (96 atoms): 1,953 to 2,842 s each on 4 vCPUs (AMD EPYC).", "r²SCAN relaxation of the glass in the DFT code, 6 runs (96 atoms): 174 to 412 s each on 16 vCPUs (AMD EPYC, Intel Xeon).", "levels of the glass in the DFT code, once with HSE06 and twice with dielectric-dependent PBE0, 6 runs (96 atoms): 383 to 641 s each on 16 vCPUs (AMD EPYC, Intel Xeon).", "melt and quench of the insulator on the channel with PET-MAD, 10 runs (289 atoms): 849 to 1,989 s each on 16 vCPUs (AMD EPYC, Intel Xeon).", "r²SCAN relaxation of the stack in the DFT code, 10 runs (379 atoms): 580 to 1,267 s each on 16 vCPUs (Intel Xeon)."]}